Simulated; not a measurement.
{"formula": "Pb2ZrTiO6", "space_group": "Cc", "property": "elastic stiffness", "method": {"name": "r²SCAN, from the stresses under small strains with the atoms relaxed, at 0 K", "program": "dft", "known_error": "In our tests of r²SCAN on semiconductors and insulators without moments, the bulk modulus was typically 6% from the measured one (167 crystals), and the shear modulus 4%, mostly too high (57)."}, "notes": ["The values leave out spin–orbit coupling.", "The remaining notes are on the crystal's structure and ground state.", "In a wide-gap oxide of Ti, V, Nb, Ta, Mo or W, the gap in r²SCAN is typically 0 to 15% below the measured edge of absorption, by our tests.", "With spin–orbit coupling a gap in r²SCAN is usually too narrow, so it needn't be nearer the real one than the gap without."], "caution": "Some of these results are doubtful; see the notes after them.", "structure": {"cell": {"a": 11.705, "b": 11.533, "c": 8.105, "beta": 90.77}, "sites": [["Pb", "4a", -0.0133, 0.0025, -0.0033], ["Pb", "4a", 0, 0.4952, 1], ["Pb", "4a", 0.2409, 0.2572, 0.0017], ["Pb", "4a", 0.2436, 0.2557, 0.4918], ["Zr", "4a", 0.0159, 0.2474, 0.7294], ["Zr", "4a", 0.2653, 0.0022, 0.2283], ["Ti", "4a", 0.0086, 0.246, 0.2319], ["Ti", "4a", 0.2611, 0.4982, 0.2378], ["O", "4a", 0.0338, 0.2599, 0.9815], ["O", "4a", 0.0393, 0.2432, 0.4643], ["O", "4a", 0.1518, 0.1338, 0.2075], ["O", "4a", 0.1592, 0.3785, 0.7105], ["O", "4a", 0.1631, 0.3767, 0.2227], ["O", "4a", 0.1607, 0.1377, 0.7253], ["O", "4a", 0.2842, 0.4972, 0.9678], ["O", "4a", 0.2923, 0.0151, 0.4749], ["O", "4a", 0.4057, 0.3729, 0.7128], ["O", "4a", 0.4068, 0.1192, 0.2029], ["O", "4a", 0.4039, 0.3874, 0.2187], ["O", "4a", 0.4163, 0.1241, 0.729]], "relaxed_in": "r²SCAN", "starting_structure": "a calculated one from the Open Quantum Materials Database"}, "values": {"bulk_modulus_GPa": null, "shear_modulus_GPa": null, "young_modulus_GPa": null, "poisson_ratio": null, "elastically_stable": null, "elastic_constants_GPa": null, "density_g_per_cm3": 7.89}, "ground_state": {"method": "r²SCAN", "program": "dft", "energy_above_hull_meV_per_atom": 31, "magnetic_order": "none"}, "notes_on_the_results": {"notes": ["A strain of about 1% moves atoms by up to 0.29 Å, too far for the stresses to be taken as linear in it, so there are no reliable elastic constants. The crystal is very soft along that motion, or unstable. Atoms of the site O8, counting that element's sites in the structure's order, move furthest, one of them roughly along b, under the strain ε₂ = +1%, ε₄ = −1.5% (x along a and y in the plane of a and b).", "A linear fit to the stresses all the same gives, in GPa, C₁₁ = 133, C₁₂ = 40.8, C₁₃ = 79.4, C₂₂ = 223, C₂₃ = 76.4, C₃₃ = 119, C₄₄ = 74.2, C₅₅ = 61.5, C₆₆ = 0.6, C₁₅ = 2.4, C₂₅ = 12.8, C₃₅ = 40.9, C₄₆ = 14.8 (atoms relaxed under strains of about 1%, x along a and y in the plane of a and b). By those the crystal would be mechanically unstable, but such a fit can't show that it is. These numbers may be far off, and don't count as results.", "The remaining notes are on the crystal's structure and ground state.", "Another structure of this formula, one from the Materials Project in space group P4mm, lies 10 meV per atom below the crystal.", "The ground state's band edges weren't searched for again with spin–orbit coupling, so its gap with that may be too wide."]}, "run_times": {"this_property": ["r²SCAN relaxation in a fixed cell for the elastic constants, 8 runs (40 atoms, 32 k-points): from 68 s (6 steps) to 1.7 min (9 steps) on 16 vCPUs (AMD EPYC), summing to 12 min."]}}